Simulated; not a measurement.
{"formula": "BaSr3Ir", "space_group": "Cmcm", "property": "Mössbauer parameters", "of": {"nucleus": "193Ir"}, "method": {"name": "r²SCAN+rVV10", "program": "dft", "known_error": "These runs use's own PAW data, which differ from the ground state's."}, "notes": ["Spin–orbit coupling is left out, which can move the gradients at and beside Ir. In our tests it moved some heavy elements' by next to nothing, and Bi's in Bi₂Se₃ by over half.", "Where the asymmetry is near 1, the signs and Vzz's axis say little."], "caution": "The crystal's structure or ground state is in some doubt; see the notes after the results.", "values": {"sites": {"Ir": {"isomer_shift_mm_per_s": 2.95, "quadrupole_splitting_mm_per_s": 1.83, "Vzz_1e21_V_per_m2": 10.4, "asymmetry": 0.95, "Vzz_axis": "along b (along its bonds to Ba and Sr)"}}}, "structure": {"cell": {"a": 9.403, "b": 10.605, "c": 9.147}, "sites": [["Ba", "4c", 0, 0.2277, 0.25], ["Sr", "4c", 0, 0.7693, 0.25], ["Sr", "8e", 0.297, 0, 0], ["Ir", "4c", 0, 0.495, 0.25]], "relaxed_in": "r²SCAN+rVV10", "starting_structure": "a calculated one from the Alexandria database"}, "ground_state": {"method": "r²SCAN+rVV10", "program": "dft", "energy_above_hull_meV_per_atom": 26, "magnetic_order": null}, "notes_on_the_results": {"notes": ["The parameters are for atoms at rest. Velocities are for the γ ray of 73 keV. The splitting has the sign of eQVzz, for the ground level's tabulated quadrupole moment Q of +751 mb (Stone, IAEA, INDC(NDS)-0833, 2021).", "By Löwdin's projections in the DFT code, Ir's d orbitals hold 8.36 electrons, and dxy + dx²−y² − (dxz + dyz)/2 − dz² is +0.06, with z along the axis of Vzz. These counts move charge from anions to cations, so they compare only between sites with like neighbours, and to about 0.03 electron. A positive imbalance makes Vzz more positive, but uneven p orbitals, which aren't counted, often outweigh it.", "The isomer shift is against Ir metal, from the density at the nucleus by a straight line that is fitted to the measured shifts of 7 sites. So few sites make the known error itself unsure, and five of them are complex ions, which we calculated in salts of our own choice.", "The remaining notes are on the crystal's structure and ground state.", "Another structure of this formula, one from OQMD in space group P2_1, lies 10 meV per atom below the crystal."]}, "run_times": {"this_property": ["r²SCAN+rVV10 single point with electric field gradients (10 atoms, 980 k-points): 3.7 min on 4 vCPUs (Intel Xeon).", "r²SCAN+rVV10 single point with electric field gradients on a coarser k-mesh as a check (10 atoms, 432 k-points): 39 s on 4 vCPUs (Intel Xeon).", "r²SCAN+rVV10 single point (10 atoms, 192 k-points): 21 s on 16 vCPUs (Intel Xeon).", "Together these used 23 vCPU-minutes."]}}